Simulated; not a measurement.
{"formula": "BaCuSeF", "space_group": "P4/nmm", "property": "relaxed structure and ground state", "method": {"name": "r²SCAN", "program": "VASP 6.6.1", "in_general": "The crystal is relaxed with density functional theory in VASP, a plane-wave PAW code, using r²SCAN, a meta-GGA functional, with spin. DFT starts from a learned potential's guess (PET-MAD or PET-OMat) where that lies near the starting structure, and from the starting structure too where the guess goes far. A few collinear magnetic orders are tried wherever a moment survives, and the relaxation keeps the starting symmetry unless such an order lowers it. All this is at 0 K, for perfectly ordered crystals, without zero-point energy, spin–orbit coupling, a Hubbard U or long-range dispersion forces. VASP gives the energies, forces and stresses, and our own optimiser moves the atoms and the cell, with the stress corrected for the finite cutoff."}, "structure": {"origin_choice": 2, "cell": {"a": 4.221, "c": 9.166}, "sites": [["Ba", "2c", 0.25, 0.25, 0.3287], ["Cu", "2a", 0.75, 0.25, 0], ["Se", "2c", 0.25, 0.25, 0.8486], ["F", "2b", 0.75, 0.25, 0.5]], "relaxed_in": "r²SCAN", "starting_structure": "a calculated one from the Materials Project", "before_relaxation": {"space_group": "P4/nmm", "origin_choice": 2, "cell": {"a": 4.264, "c": 9.247}, "sites": [["Ba", "2c", 0.25, 0.25, 0.3276], ["Cu", "2a", 0.75, 0.25, 0], ["Se", "2c", 0.25, 0.25, 0.8488], ["F", "2b", 0.75, 0.25, 0.5]]}}, "values": {"volume_Å3_per_atom": 20.42, "density_g_per_cm3": 6.08, "formation_energy_eV_per_atom": -2.257, "cohesive_energy_eV_per_atom": 4.58, "band_gap_eV": 1.72, "least_direct_gap_eV": 1.72, "magnetic_order": "none"}, "notes_on_the_results": {"notes": ["Relaxed BaCuSeF: space group P4/nmm, 8 atoms in the primitive cell, 20.42 Å³ per atom, 6.08 g/cm³", "Neighbours: Ba has 4 F at 2.63 Å and 4 Se at 3.40 Å [BaF₄Se₄ square antiprism]. Cu has 4 Se at 2.53 Å and 4 Cu at 2.98 Å [CuSe₄ tetrahedron]. Se has 4 Cu at 2.53 Å and 4 Ba at 3.40 Å. F has 4 Ba at 2.63 Å. The shortest Ba–Cu distance is 3.68 Å.", "Formation energy: −2.257 eV per atom, from bcc Ba (space group Im-3m), fcc Cu (space group Fm-3m), trigonal Se (space group P3_121) and F₂ molecules.", "Magnetism: no moments survive from a start with parallel spins.", "Band gap (r²SCAN): 1.72 eV, direct, at Γ."]}, "run_times": {"this_calculation": ["VASP, r²SCAN single point, 2 runs (8 atoms): 2.2 min (32 k-points, spin-polarised, light settings) and 2.3 min (128 k-points) on 4 vCPUs (AMD EPYC).", "The learned potential PET-OMat, finite-difference Hessian to precondition DFT's relaxation (8 atoms): 9 s on 4 vCPUs (AMD EPYC).", "VASP, r²SCAN relaxation (8 atoms, 32 k-points, 3 steps): 4.2 min on 4 vCPUs (AMD EPYC).", "VASP, r²SCAN single point with band energies (8 atoms, 64 k-points, bands at 61 k-points): 4.7 min on 4 vCPUs (AMD EPYC).", "Together these used 54 vCPU-minutes."]}}